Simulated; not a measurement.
{"formula": "K2Mg2BiSb", "space_group": "P4mm", "property": "spin–orbit splittings at the band edges", "method": {"name": "r²SCAN with spin–orbit coupling", "program": "dft", "known_error": "In our tests on 11 semiconductors with no atom heavier than tellurium, r²SCAN's split-off energies were typically 5% under the measured ones (in Carrier and Wei, arXiv:cond-mat/0403409), while its gaps are usually too narrow, and its spin splittings have had only one test against measurement (Sakano et al., arXiv:1205.3005)."}, "notes": ["The bands, and so the gap, were made self-consistent with spin–orbit coupling, with no atom moved.", "The remaining notes are on the crystal's structure and ground state.", "Without spin–orbit coupling, the gap in r²SCAN+rVV10 of a compound of Pb, Bi or Po can be far wider than the real one, as it is in PbTe and Bi₂Te₃.", "With spin–orbit coupling a gap in r²SCAN+rVV10 is usually too narrow, so it needn't be nearer the real one than the gap without."], "values": {"r²SCAN_gap_without_the_coupling_eV": 1.47, "r²SCAN_gap_with_the_coupling_eV": 1.07, "valence_top_at": "Z", "conduction_bottom_at": "Γ", "valence_spin_splitting_meV": 0, "valence_spin_splitting_coefficient_α_eV_Å": "under 0.05", "conduction_spin_splitting_meV": 0, "conduction_spin_splitting_coefficient_α_eV_Å": 0.14}, "structure": {"cell": {"a": 4.837, "c": 8.251}, "sites": [["K", "1a", 0, 0, 0], ["K", "1b", 0.5, 0.5, 0.2964], ["Mg", "2c", 0.5, 0, 0.6533], ["Bi", "1a", 0, 0, 0.4445], ["Sb", "1b", 0.5, 0.5, 0.8524]], "relaxed_in": "r²SCAN+rVV10", "starting_structure": "a calculated one from the Open Quantum Materials Database"}, "ground_state": {"method": "r²SCAN+rVV10", "program": "dft", "energy_above_hull_meV_per_atom": 1, "magnetic_order": "none"}, "notes_on_the_results": {"notes": ["Without the coupling, neither edge is a threefold level that lies clear of the other bands, so no split-off energy is given.", "Spins at the valence edge: the band's two branches lie within 1 meV of each other. Near Z they have no splitting that is linear in k, or one with a coefficient under 0.05 eV Å. The fit gives about 0.005, which is too small to be resolved here.", "Spins at the conduction edge: the band's two branches lie within 1 meV of each other. Near Γ they part by 2αk, with a linear coefficient α of 0.14 eV Å across [0 0 1] and next to nothing along it. The spins circle round the point at right angles to k, in Rashba's pattern. Their component along any one axis makes up at most 50% of their squared length, with each direction of k weighted by its splitting squared. Rashba's pattern makes up 100% of the spins' squared length, with the same weights."]}, "run_times": {"this_property": ["r²SCAN single point, 2 runs (6 atoms): 7 s (75 k-points) and 12 s (192 k-points) on 4 vCPUs (Intel Xeon).", "r²SCAN single point with band energies, 2 runs (6 atoms, 75 k-points): 8 s (bands at 12 k-points) and 16 s (bands at 59 k-points) on 4 vCPUs (Intel Xeon).", "r²SCAN+SOC single point with band energies (6 atoms, 75 k-points, with a search for the band edges over many further k-points): 23 s on 16 vCPUs (Intel Xeon).", "Together these used 9.0 vCPU-minutes."]}}